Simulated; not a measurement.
{"formula": "TiNBr", "space_group": "Pmmn", "property": "spin–orbit splittings at the band edges", "method": {"name": "r²SCAN with spin–orbit coupling", "program": "dft", "known_error": "In our tests on 11 semiconductors with no atom heavier than tellurium, r²SCAN's split-off energies were typically 5% under the measured ones (in Carrier and Wei, arXiv:cond-mat/0403409), while its gaps are usually too narrow, and its spin splittings have had only one test against measurement (Sakano et al., arXiv:1205.3005)."}, "notes": ["The bands, and so the gap, were made self-consistent with spin–orbit coupling, with no atom moved.", "The crystal has an inversion, which with time reversal keeps every level twofold, so no band's spins are split."], "caution": "The crystal's structure or ground state is in some doubt; see the notes after the results.", "structure": {"origin_choice": 2, "cell": {"a": 3.354, "b": 3.913, "c": 8.333}, "sites": [["Ti", "2a", 0.25, 0.25, 0.0903], ["N", "2b", 0.25, 0.75, 0.041], ["Br", "2b", 0.25, 0.75, 0.6718]], "relaxed_in": "r²SCAN+rVV10", "starting_structure": "a measured one from the Crystallography Open Database"}, "values": {"r²SCAN_gap_without_the_coupling_eV": 0.9, "r²SCAN_gap_with_the_coupling_eV": 0.9, "valence_top_at": "Γ", "conduction_bottom_at": "Γ", "valence_spin_splitting_meV": 0, "valence_spin_splitting_coefficient_α_eV_Å": 0, "conduction_spin_splitting_meV": 0, "conduction_spin_splitting_coefficient_α_eV_Å": 0}, "ground_state": {"method": "r²SCAN+rVV10", "program": "dft", "energy_above_hull_meV_per_atom": 0, "magnetic_order": "none"}, "notes_on_the_results": {"notes": ["Without the coupling, neither edge is a threefold level that lies clear of the other bands, so no split-off energy is given.", "The remaining notes are on the crystal's structure and ground state.", "At its size, the gap in r²SCAN+rVV10 is typically 20 to 40% too narrow, by our tests, and can be under half the real one."]}, "run_times": {"this_property": ["r²SCAN single point, 2 runs (6 atoms): 5 s (336 k-points) and 7 s (80 k-points) on 4 vCPUs.", "r²SCAN single point with band energies, 2 runs (6 atoms, 210 k-points): 4 s (bands at 12 k-points) and 13 s (bands at 219 k-points) on 4 vCPUs.", "r²SCAN+SOC single point with band energies (6 atoms, 144 k-points, with a search for the band edges over many further k-points): 5 s on 16 vCPUs (AMD EPYC).", "Together these used 3.3 vCPU-minutes."]}}